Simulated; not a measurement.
{"formula": "Ho3Au3Sb4", "space_group": "I-43d", "property": "refractive index and optical absorption", "method": {"name": "r²SCAN by independent particles, moved to HSE06's gap, without excitons, local fields, phonons or spin–orbit coupling", "program": "our DFT code"}, "notes": ["If p, d or f levels of Au and Sb form a band edge, spin–orbit coupling mixes them, which can brighten a weak or forbidden transition, though not one that parity forbids. The 4f electrons of Ho are held in the core, so every transition from or to them is missing, and the real crystal can absorb light below these onsets.", "The onsets share the error of HSE06's gap. In our tests on six semiconductors with 4f electrons in the core, HSE06's gap was narrower than the measured one, mostly an edge of absorption, by 0.35 eV on average and by up to 0.6.", "The remaining notes are on the crystal's structure and ground state.", "Ho is calculated as trivalent, with its 4f electrons held in the core, so their moment and levels are left out. Its PAW file is pslibrary's, regenerated with an added f projector that was set by agreement with VASP.", "The ground state's values with spin–orbit coupling are our DFT code's without it, plus the changes that VASP finds in r²SCAN, since our DFT code can't add it with our PAW files that hold 4f electrons in the core."], "caution": "Some of these results are doubtful; see the notes after them.", "structure": {"cell": {"a": 9.854}, "sites": [["Ho", "12a", 0.375, 0, 0.25], ["Au", "12b", 0.875, 0, 0.25], ["Sb", "16c", 0.0878, 0.0878, 0.0878]], "relaxed_in": "r²SCAN", "starting_structure": "a calculated one from the Materials Project"}, "values": {"refractive_index_at_long_wavelengths": 4.6, "electronic_permittivity": 21.1, "refractive_index_at_589_nm": 5.45, "abbe_number": null, "onset_of_direct_absorption_at_1_per_μm_eV": 1.27, "onset_above_band_gap_eV": 0.31, "onset_of_direct_absorption_at_10_per_μm_eV": 1.62, "direct_absorption_at_589_nm_per_μm": 76, "efficiency_of_an_ideal_solar_cell_0.5_μm_thick_by_direct_absorption_percent": 23.1}, "ground_state": {"method": "r²SCAN", "program": "our DFT code", "energy_above_hull_meV_per_atom": 0, "magnetic_order_without_4f_moments": "none"}, "notes_on_the_results": {"notes": ["Every transition is moved up by 0.22 eV, which makes the least direct gap 1.14 eV, as in HSE06. The band gap in HSE06 is 0.96 eV, and without phonons nothing is absorbed between the two.", "The transition across r²SCAN's least direct gap, at Γ, is weak: its Kane energy 2|p|²/m is 0.06 eV, as a mean over polarisations. Several states lie at each end, and the Kane energy is summed over those at one end. The first transition at that point whose mean Kane energy is 1 eV or more lies 0.51 eV higher.", "Up to 8 eV, the mean ε₂, smoothed by 0.1 eV, has a peak of 35 at 2.0 eV.", "Light of 589 nm lies above the direct gap, so the index there is the real part of a complex one, which we haven't tested and which can change fast with the wavelength. The index doesn't rise from 656 nm to 486, where it is 6.42 and 4.66, so it has no Abbe number.", "Sunlight (AM1.5G) offers 50.5 mA/cm² above the band gap of 0.96 eV, of which a film 500 nm thick on a mirror, with no reflection at its front, absorbs 37.8 by direct transitions. With only the radiative loss of a perfect absorber with that gap, a film's efficiency would be 23.1%.", "Spin–orbit coupling, which is left out, narrows the least direct gap by an estimated 0.12 eV, and may move the onsets by as much.", "The remaining notes are on the crystal's structure and ground state.", "Without spin–orbit coupling, a narrow gap in r²SCAN of a compound of Sb, Te, Hg or Tl can be too wide as well as too narrow."], "on_the_method": {"known_error": "We have no test with 4f electrons held in the core, and in our tests on 54 other crystals with direct gaps over 1.2 eV, it missed the refractive index measured below the gap by 3% on average."}}, "run_times": {"this_property": ["Our DFT code, HSE06 single point with band energies (20 atoms, 32 k-points, bands at 1 k-point): 1.8 min on 16 vCPUs (AMD EPYC).", "Our DFT code, r²SCAN single point with independent-particle optics, 2 runs (20 atoms, 4×4×4 k-mesh): 60 s (1 k-point for the optics, 60 empty bands) and 13 min (118 empty bands, k·p interpolation between the k-points) on 4 vCPUs (AMD EPYC).", "Together these used 85 vCPU-minutes."]}}